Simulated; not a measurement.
{"step": "Ni(acac)2* → Ni(CH3C(O)CC(CH3)O)(acac)* + H*", "covered_by": "H*, 18 in the cell, or 11.0 a nm²", "abbreviations": {"acac": "acetylacetonate, C5H7O2"}, "face": "NiAl(110)", "about": "Part of a network of reactions for the thermal atomic layer deposition of NiAl on itself. The slab was cut from the crystal at rev-vdW-DF2's lattice (a = 2.881 Å), and is 6.2 Å thick, with its lowest 50% of atoms held and Al and Ni outermost. In rev-vdW-DF2 it had the lowest surface energy of 8 endings of 5 low-index faces that aren't polar, each in its smallest cell, at chemical potentials midway between those of the film's equilibria with its two neighbouring solids. In rev-vdW-DF2's tests of this slab with Cl, CO and an adatom, a finer k-mesh than the energies' moved an energy of adsorption by up to 0.02 eV (1.2%), a wider cell (where the site was the same) by 0.01 eV (1.1%), and more held layers by 0.04 eV (2.9%), where the percentages are of those energies' mean size.", "method": "Plane-wave PAW DFT in our DFT code. rev-vdW-DF2 made the structures and vibrations, from starts that learned potentials proposed, and r²SCAN+rVV10, optB88-vdW and RPBE are single points on those structures. optB88-vdW is close kin to rev-vdW-DF2, so their agreement shows little. RPBE has no dispersion, so it binds large fragments too weakly, to the slab and to each other. A star marks what is adsorbed. Energies are electronic, with no zero-point energy unless they say so. PET-MAD ran with D3 dispersion. The slab is Al56Ni56, with its lowest 56 atoms held, in a cell of 1.64 nm² by 25 Å, with a dipole correction. Its k-mesh is 2×2 shifted for structures and 3×3 for energies, which are extrapolated from a Gaussian smearing of 0.2 eV. Each energy had a search for lower electronic states. rev-vdW-DF2's also tested for a magnet, and the other methods have spin only where it found one. In a bond or a structure the slab's atoms are marked (s) and the layer's (l), and z is from the slab's highest atom under the layer alone. Atoms count as bonded within 1.22 times the sum of their covalent radii plus 0.1 Å, and hollows of different stacking aren't told apart. Wavenumbers are with the slab held still, so by the reduced mass the stretch of a bond to one of its atoms is too low, by up to about half where that atom is much the lighter. The layer is held still too, so the stretch of a heavy atom's bond to one of its light atoms can be several times too low. The layer's copies are spectators, and whatever the equation names is added to them. Every structure has that same count, which stay whole on the slab but are arranged anew, and its energy is taken against the layer alone, as its own search arranged it, which needn't be the lowest way. What is added can squeeze the spectators into the rest of a small cell, which can cost more than on a wide face at this coverage. Only a metal atom that is added, bare or in a complex, may bond to spectators, and not if one of its ligands is their like. Any other bond to one counts as another species, and so as another step. Whether such a layer would form, or last at a process's temperature, isn't tested here. Each reactant and product is at its lowest found, in a cell of its own with the whole layer. But Ni(acac)2* was sought by landing the free molecule, so a lower form may lie behind a barrier. A path may pass through such a form, and the values still count from the given one.", "the_layer_alone_in_rev-vdW-DF2": {"copies_by_their_bonds": {"H to 1 Al and 2 Ni": 13, "H to 1 Al and 1 Ni": 3, "H to 2 Al and 1 Ni": 2}}, "search": "The learned potential PET-MAD began 18 scans and 40 guesses with the bonds half made, tried tops in 64 further arrangements of the spectators, and refined the lowest. DFT tried 3 of its lowest paths, and a lower one may exist. Moves between sites, of the spectators too, are taken to be faster than the step.", "known_errors": ["Against 15 barriers of small molecules on Ru, Rh, Ir and NiAl, derived from measurements (three are those of functionals that match molecular beams, one of them RPBE), the mean absolute error was 0.41 eV (46% of the mean size) in rev-vdW-DF2, 0.50 (55%) in r²SCAN+rVV10, 0.35 (39%) in optB88-vdW and 0.16 (18%) in RPBE. On average rev-vdW-DF2 put the 7 from the gas 0.56 eV (77%) too low, the 5 splittings on the surface 0.29 eV (31%) too low and the 3 recombinations 0.28 eV (22%) too high. In rev-vdW-DF2, 29 differences between them of over 0.2 eV (0.87 on average) were 58% off, and 86% had the right sign. So rev-vdW-DF2 missed our pass mark (0.2 eV and 25%, with differences under 50% off and 85% right in sign). RPBE met it. Trends between faces are barely tested. No measured case had a halogen, a precursor or a large ligand, or was on Mo or a silicide.", "In all 26 whole reactions that were checked against tabulated enthalpies (of metal halides, carbonyls and RuO₄), all four methods put the way from the gaseous precursor to the film too far uphill, by a mean 1.6 to 1.9 eV a molecule (47% to 57% of the mean size). Their spread doesn't show this error, and how it's shared among the steps is unknown.", "That check is of clean faces. Among spectators only two values were checked, water's binding among O on Ru and CO's barrier to burning among O on Rh (with 0.44 of a layer, against the measured 0.5), and the mean absolute error was 0.18 eV (20% of the mean size) in rev-vdW-DF2, 0.33 (37%) in r²SCAN+rVV10, 0.18 (21%) in optB88-vdW and 0.27 (30%) in RPBE. These are too few for a pass.", "A lower arrangement may exist. A fragment that is no step's reactant has seldom had such a start.", "Of 161 random states and tops on covered faces, a search twice as long from another seed found one lower by over 0.1 eV for 29 (18%), by 1.12 eV at most, and only a higher one for 25. It found one for 1 of the 2 that had none.", "In 14 random cases with no spin in the narrower cells, VASP's r²SCAN+rVV10 gave the saddles' heights over their two ends within 0.008 eV of this program's on average (1.0% of their mean size), and 0.04 eV at worst."], "outcome": "The top is a saddle that was converged on DFT's forces, with a negative curvature along its mode. DFT relaxations from its two sides gave the structures before and after it. Those could stop at 0.05 eV/Å, so either may be a shelf and no true minimum.", "top_above_the_reactants_eV": {"covered": {"rev-vdW-DF2": 2.28, "r²SCAN+rVV10": 2.62, "optB88-vdW": 2.4, "RPBE": 2.92, "range": "0.64 eV, 25% of their mean size (0.34 eV without RPBE)"}, "clean": {"rev-vdW-DF2": 1.68, "r²SCAN+rVV10": 2.02, "optB88-vdW": 1.84, "RPBE": 2.39}}, "top_above_the_free_molecule_eV": {"covered": {"rev-vdW-DF2": 0.57, "r²SCAN+rVV10": 0.48, "optB88-vdW": 0.37, "RPBE": 3.22, "range": "2.85 eV, 246% of their mean size (0.20 eV without RPBE)", "signs": "agree"}, "clean": {"rev-vdW-DF2": -0.09, "r²SCAN+rVV10": -0.33, "optB88-vdW": -0.19, "RPBE": 2.46}}, "rise_of_the_top_from_the_clean_face_eV": {"rev-vdW-DF2": 0.66, "r²SCAN+rVV10": 0.81, "optB88-vdW": 0.56, "RPBE": 0.76, "range": "0.25 eV, 36% of their mean size (0.25 eV without RPBE)", "signs": "agree"}, "rates": {"about": "By transition-state theory, at kT/h over the highest in free energy of the top and the two sides, with no tunnelling, diffusion or count of equivalent paths. Where two fragments meet, a constant is per site, and is to be multiplied by both coverages. The adsorbate's atoms vibrate harmonically on a rigid slab, with imaginary modes and those under 50 cm⁻¹ raised to that, which understates the entropy of what is loosely bound. They leave out the layer's own vibrations and the entropy of its arrangements. The products apart have no energy here, so no rise to them is counted.", "°C": [200, 300, 400], "forward": {"rev-vdW-DF2_zero_point_change_to_the_top_eV": -0.16, "rev-vdW-DF2_prefactor_over_the_top_at_300_°C_per_s": "1.2e+12", "log10_rate_constant_per_s": {"rev-vdW-DF2": [-10.5, -6.6, -3.8], "r²SCAN+rVV10": [-14.1, -9.5, -6.3], "optB88-vdW": [-11.8, -7.6, -4.7], "RPBE": [-17.3, -12.2, -8.6], "range": [6.8, 5.6, 4.8], "range_without_RPBE": [3.6, 2.9, 2.5]}}, "from_the_gas": {"about": "Of an ideal gas that is trapped at every collision, and then either leaves or takes this step, on 15 sites a nm². It assumes a free way to where the path begins, which may be a ready hole in the layer, so the real chance may be orders of magnitude lower.", "collisions_per_site_and_s_at_10_Pa": [5000.0, 4600.0, 4200.0], "log10_chance_per_collision_if_the_way_in_is_free": {"rev-vdW-DF2": [-11.4, -10.5, -9.8], "r²SCAN+rVV10": [-10.4, -9.7, -9.1], "optB88-vdW": [-9.3, -8.7, -8.3], "RPBE": [-39.6, -33.8, -29.6], "range": [30.3, 25.1, 21.3], "range_without_RPBE": [2.1, 1.8, 1.5]}}}, "in_rev-vdW-DF2": {"apart": {"Ni(acac)2*": "Ni to 2 Al and 2 Ni; O to 1 Al (×2); Ni to a spectator's H", "H*": "H to 1 Al and 2 Ni"}, "along_the_path": {"before": {"eV_against_the_top_on_the_structures_mesh": -0.3, "parting_C8–H9_Å": 1.17, "bonded": "C to 1 Al and 1 Ni (×2); H to 1 Ni; O to 1 Al"}, "top": {"eV_against_the_top_on_the_structures_mesh": 0.0, "parting_C8–H9_Å": 1.62, "bonded": "C to 1 Al and 1 Ni (×2); H to 1 Ni; O to 1 Al"}, "after": {"eV_against_the_top_on_the_structures_mesh": -0.62, "parting_C8–H9_Å": 2.89, "bonded": "C to 1 Al and 1 Ni (×2); H to 1 Al and 2 Ni; O to 1 Al"}}, "at_the_top": {"bonds_to_the_slab_Å": {"C8–Al(s)": [2.02], "C8–Ni(s)": [2.11], "H9–Ni(s)": [1.51], "C10–Ni(s)": [2.08], "C10–Al(s)": [2.45], "O15–Al(s)": [1.85]}, "own_bonds_Å": {"C2–C6": 1.5, "Ni1–O7": 1.9, "C6–O7": 1.26, "C6–C8": 1.48, "C8–C10": 1.53, "C10–C11": 1.52, "Ni1–O15": 1.91, "C10–O15": 1.45, "C16–C20": 1.5, "Ni1–O21": 1.85, "C20–O21": 1.28, "C20–C22": 1.4, "C22–C24": 1.4, "C24–C25": 1.51, "Ni1–O29": 1.84, "C24–O29": 1.29}, "bader_charge_e": -1.47, "bader_charges_e": {"Ni1": 0.98, "C2": 0.0, "C6": 0.79, "O7": -1.07, "C8": -0.7, "C10": 0.23, "C11": 0.03, "O15": -1.19, "C16": 0.02, "C20": 0.74, "O21": -1.07, "C22": -0.05, "C24": 0.72, "C25": 0.0, "O29": -1.07}, "work_function_eV": {"the_layer_alone": 4.53, "with_it": 4.12}, "wavenumbers_cm-1": "849i 28 43 49 65 71 78 85 90 103 125 158 163 170 192 205 228 243 257 263 270 293 320 356 363 395 425 446 460 479 533 560 600 622 640 663 688 705 742 772 773 874 922 929 939 980 992 998 1002 1008 1014 1018 1049 1107 1171 1210 1272 1333 1338 1342 1345 1389 1392 1406 1410 1419 1420 1423 1434 1438 1475 1508 1524 1832 2902 2919 2922 2944 2979 2989 2992 3010 3014 3044 3046 3051 3102", "to_the_nearest_spectators_Å": ["H5–H(l) 2.25", "H5–H(l) 2.41", "H14–H(l) 2.57"], "structure_Å": "Ni1 0.00 0.00 2.78; C2 -2.21 3.53 3.20; H3 -3.17 3.30 3.70; H4 -1.51 3.93 3.94; H5 -2.44 4.28 2.43; C6 -1.68 2.27 2.60; O7 -0.84 1.62 3.28; C8 -2.19 1.69 1.34; H9 -0.66 1.31 0.98; C10 -2.60 0.23 1.55; C11 -3.54 0.00 2.72; H12 -3.00 0.16 3.67; H13 -3.92 -1.03 2.73; H14 -4.40 0.69 2.69; O15 -1.46 -0.64 1.72; C16 3.81 1.02 4.03; H17 3.50 1.81 4.73; H18 4.15 1.52 3.11; H19 4.65 0.45 4.45; C20 2.63 0.14 3.70; O21 1.54 0.77 3.46; C22 2.77 -1.25 3.66; H23 3.73 -1.69 3.94; C24 1.73 -2.12 3.30; C25 1.94 -3.61 3.38; H26 2.35 -3.89 4.36; H27 0.99 -4.13 3.21; H28 2.67 -3.93 2.61; O29 0.58 -1.74 2.87; Al(s) -3.33 2.48 -0.13; Ni(s) -1.00 1.82 -0.40; Al(s) -1.15 -0.85 -0.10; Ni(s) -3.52 -0.14 -0.28; H(l) -1.89 5.54 0.65; H(l) -4.12 3.94 0.74; H(l) -5.65 2.19 1.02"}}, "notes": ["In RPBE the reactant lies above the free molecule at this structure, so barriers and rates from that state mean little there."], "run_times": ["a search for a fragment's layers with the learned potential PET-MAD (151 atoms): 2,914 s on 16 vCPUs (AMD EPYC).", "anneals by molecular dynamics, and relaxations with a learned potential, and not DFT (130 atoms): 34 s on one shared H100.", "relaxations with a learned potential, and not DFT (130 atoms): 1 s on one shared H100.", "rev-vdW-DF2 relaxation of a slab in our DFT code, 4 runs (130 atoms): 80 to 413 s each on 16 vCPUs (AMD EPYC, Intel Xeon).", "rev-vdW-DF2 single point on a slab in our DFT code, with a search for lower electronic states, 4 runs (130 to 159 atoms): 52 to 1,575 s each on 16 vCPUs (Intel Xeon).", "a search for a fragment's poses with the learned potential PET-MAD (141 atoms): 1,424 s on 16 vCPUs (AMD EPYC).", "a search for a step's saddles with the learned potential PET-MAD, 2 runs (141 to 159 atoms): 1,947 to 2,916 s each on 16 vCPUs (AMD EPYC, Intel Xeon).", "a search for a fragment's poses among spectators with the learned potential PET-MAD (159 atoms): 2,158 s on 16 vCPUs (AMD EPYC).", "rev-vdW-DF2 search for a saddle and its ends in our DFT code, with the learned potential PET-MAD choosing the steps (159 atoms): 3,469 s on 16 vCPUs (Intel Xeon).", "r²SCAN+rVV10 single point on a slab in our DFT code, with a search for lower electronic states, 2 runs (130 to 159 atoms): 340 to 376 s each on 16 vCPUs (AMD EPYC, Intel Xeon).", "optB88-vdW single point on a slab in our DFT code, with a search for lower electronic states, 2 runs (130 to 159 atoms): 102 to 109 s each on 16 vCPUs (AMD EPYC, Intel Xeon).", "RPBE single point on a slab in our DFT code, with a search for lower electronic states, 2 runs (130 to 159 atoms): 45 to 305 s each on 16 vCPUs (AMD EPYC, Intel Xeon).", "rev-vdW-DF2 force constants of an adsorbate by finite differences in our DFT code, 5 runs (159 atoms): 1,187 to 2,728 s each on 16 vCPUs (AMD EPYC, Intel Xeon)."]}